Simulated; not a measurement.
{"formula": "NbGe", "space_group": "P2_13", "property": "phonon spectrum", "method": {"name": "harmonic phonons by finite displacements in r²SCAN", "program": "The DFT code for the forces and phonopy 4.13 for the interpolation, with our own scripts for the force constants and sums", "known_error": "In our tests on crystals that r²SCAN makes metals without moments, the entropy at 298 K was typically 2% from the measured one and at worst 13% too low (13 crystals), the highest optical frequency at Γ, without any longitudinal shift, typically 4% and at worst 14% (14), and the zone's boundary wasn't tested."}, "notes": ["The force constants are from frozen waves at 5 distinct wavevectors, on a superlattice that is at least 14 Å across.", "The electrons are smeared by 0.15 eV, which weakens any anomaly that comes from the Fermi surface.", "The sums over the modes are given whether or not the crystal survives to each temperature, and leave out anharmonicity, thermal expansion and the electrons' part.", "The k-points can move a metal's low modes far: in our tests a denser mesh raised one by half in one metal, and made a large imaginary one real in another.", "An instability that the Fermi surface causes between the calculated wavevectors could be missed, as could a weak one to a uniform strain.", "The Debye temperature is that of a Debye spectrum with the same mean frequency, and can lie far from the usual one, which rests on the sound waves.", "The dispersion's lines are in the reciprocal axes of the conventional cell, and run from Γ up to the wave that doubles the primitive cell. A point with * is interpolated, which is least sure for the lowest branches, and can make a real mode imaginary."], "values": {"has_imaginary_modes": false, "highest_frequency_cm-1": 289, "optical_frequencies_at_gamma_cm-1": [109, 109, 120, 120, 120, 141, 141, 141, 194, 194, 194, 210, 210, 217, 221, 221, 221, 228, 289, 289, 289], "frequencies_at_zone_boundary_cm-1": {"X": [83, 83, 90, 90, 109, 109, 137, 137, 157, 157, 162, 162, 190, 190, 197, 197, 213, 213, 228, 228, 269, 269, 285, 285], "M": [99, 99, 101, 101, 124, 124, 142, 142, 153, 153, 160, 160, 193, 193, 198, 198, 213, 213, 214, 214, 271, 271, 274, 274], "R": [129, 129, 129, 129, 130, 130, 130, 130, 161, 161, 161, 161, 186, 186, 186, 186, 208, 208, 208, 208, 270, 270, 270, 270]}, "dispersion_cm-1": {"(ζ, 0, 0)": {"ζ = 0": [0, 0, 0, 109, 109, 120, 120, 120, 141, 141, 141, 194, 194, 194, 210, 210, 217, 221, 221, 221, 228, 289, 289, 289], "ζ = 1/8*": [21, 27, 51, 109, 112, 117, 120, 121, 137, 143, 145, 189, 190, 198, 208, 210, 213, 217, 220, 225, 236, 287, 288, 289], "ζ = 1/4*": [46, 49, 90, 108, 113, 117, 123, 125, 129, 148, 153, 178, 188, 199, 201, 207, 212, 214, 223, 227, 248, 283, 286, 288], "ζ = 3/8*": [67, 71, 94, 105, 110, 111, 131, 136, 144, 152, 161, 167, 189, 193, 197, 202, 213, 213, 226, 228, 259, 278, 285, 286], "ζ = 1/2": [83, 83, 90, 90, 109, 109, 137, 137, 157, 157, 162, 162, 190, 190, 197, 197, 213, 213, 228, 228, 269, 269, 285, 285]}, "(ζ, ζ, 0)": {"ζ = 0": [0, 0, 0, 109, 109, 120, 120, 120, 141, 141, 141, 194, 194, 194, 210, 210, 217, 221, 221, 221, 228, 289, 289, 289], "ζ = 1/8*": [33, 41, 67, 110, 112, 116, 117, 126, 138, 143, 146, 186, 187, 197, 208, 208, 211, 216, 222, 226, 241, 286, 287, 288], "ζ = 1/4*": [65, 74, 102, 107, 117, 121, 122, 132, 139, 150, 155, 176, 181, 192, 198, 201, 209, 214, 225, 228, 254, 280, 282, 285], "ζ = 3/8*": [88, 96, 100, 102, 122, 126, 134, 138, 145, 156, 166, 169, 186, 190, 193, 198, 205, 212, 220, 226, 264, 274, 276, 280], "ζ = 1/2": [99, 99, 101, 101, 124, 124, 142, 142, 153, 153, 160, 160, 193, 193, 198, 198, 213, 213, 214, 214, 271, 271, 274, 274]}, "(ζ, ζ, ζ)": {"ζ = 0": [0, 0, 0, 109, 109, 120, 120, 120, 141, 141, 141, 194, 194, 194, 210, 210, 217, 221, 221, 221, 228, 289, 289, 289], "ζ = 1/8*": [44, 49, 80, 109, 111, 115, 124, 124, 141, 143, 145, 184, 185, 196, 207, 209, 210, 213, 223, 226, 244, 285, 286, 287], "ζ = 1/4": [85, 86, 102, 114, 118, 128, 130, 131, 144, 149, 158, 171, 178, 190, 198, 201, 203, 207, 223, 225, 259, 278, 279, 282], "ζ = 3/8*": [110, 112, 117, 124, 125, 132, 133, 138, 149, 149, 170, 172, 181, 188, 190, 192, 204, 208, 211, 215, 267, 271, 273, 274], "ζ = 1/2": [129, 129, 129, 129, 130, 130, 130, 130, 161, 161, 161, 161, 186, 186, 186, 186, 208, 208, 208, 208, 270, 270, 270, 270]}}, "density_of_states": {"bin_width_cm-1": 20, "percent_of_modes": [0, 0, 1, 2, 6, 11, 14, 9, 7, 14, 13, 6, 1, 10, 5]}, "mean_frequency_cm-1": 177, "mean_frequency_by_element_cm-1": {"Nb": 180, "Ge": 173}, "debye_temperature_of_the_mean_frequency_K": 339, "widest_gap_cm-1": 0, "zero_point_energy_meV_per_atom": 32.9, "vibrational_free_energy_meV_per_atom": {"50 K": 33, "100 K": 30, "200 K": 13, "298 K": -15, "600 K": -142, "1000 K": -370}, "vibrational_entropy_J_per_K_mol_atoms": {"50 K": 2.2, "100 K": 9.3, "200 K": 22.3, "298 K": 31.3, "600 K": 48.2, "1000 K": 60.8}, "isochoric_heat_capacity_J_per_K_mol_atoms": {"50 K": 5.8, "100 K": 15.0, "200 K": 21.6, "298 K": 23.3, "600 K": 24.5, "1000 K": 24.8}, "isochoric_specific_heat_at_298_K_J_per_g_K": 0.282, "mean_on_site_force_constant_N_per_m": {"Nb": 195, "Ge": 146}, "rms_displacement_along_one_axis_at_298_K_Å": {"Nb": 0.063, "Ge": 0.075}, "rms_displacement_along_one_axis_at_0_K_Å": {"Nb": 0.034, "Ge": 0.04}}, "structure": {"cell": {"a": 5.136}, "sites": [["Nb", "4a", 0.111, 0.111, 0.111], ["Ge", "4a", 0.4033, 0.4033, 0.4033]], "relaxed_in": "r²SCAN", "starting_structure": "a calculated one from the Alexandria database"}, "ground_state": {"method": "r²SCAN", "program": "dft", "energy_above_hull_meV_per_atom": 69, "magnetic_order": "none"}, "notes_on_the_results": {"notes": ["The zone's boundary is listed only where a wave doubles the cell. The softest mode there has 56% of its kinetic energy on Ge and 44% on Nb, and moves the atoms mostly across the wavevector. Ge moves furthest.", "The spectrum has no gap wider than 6 cm⁻¹."]}, "run_times": {"this_property": ["r²SCAN single point (8 atoms, 1,024 k-points): 31 s on 4 vCPUs (Intel Xeon).", "r²SCAN single point, 28 runs: from 35 s (8 atoms, 1,024 k-points) to 9.3 min (32 atoms, 256 k-points) on 16 vCPUs, summing to 69 min.", "phonopy, phonon spectrum and thermal properties from given force constants (8 atoms): 2 s on 4 vCPUs (AMD EPYC).", "phonopy, phonon density of states from given force constants (8 atoms): 1 s on 4 vCPUs (AMD EPYC).", "phonopy, phonon dispersion from given force constants (8 atoms): 1 s on 4 vCPUs (AMD EPYC).", "Together these used 19 vCPU-hours."]}}